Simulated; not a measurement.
{"formula": "KPb2(CO3)2F", "space_group": "P6_3/mmc", "property": "dielectric response", "method": {"name": "r²SCAN perturbation theory for the field, and r²SCAN+rVV10 finite displacements for the vibrations, at 0 K", "program": "dft", "known_error": "In our tests of r²SCAN on salts of Pb or Bi, without spin–orbit coupling, the static permittivity was typically 17% from the measured one and up to 68% (12 crystals), and no electronic permittivity under 10 was compared with a measurement."}, "notes": ["The indices and the reflectance, at normal incidence, hold well below the gap and above the vibrations, and the polarisability is by Clausius and Mossotti's relation. A single permittivity is a mean over directions, and the single index and the reflectance follow from the mean electronic permittivity. The principal indices are listed lowest first, and the birefringence is their spread.", "Tensors have x along a and y in the plane of a and b, and a Born tensor is that of the atom at its site's listed position, with a row for each direction of the field.", "The listed frequencies are harmonic, at Γ and transverse, with each degenerate set given once. Stability away from Γ wasn't calculated.", "The remaining notes are on the crystal's structure and ground state.", "The gap in r²SCAN+rVV10 is typically 20 to 30% too narrow, by our tests.", "With spin–orbit coupling a gap in r²SCAN+rVV10 is usually too narrow, so it needn't be nearer the real one than the gap without."], "structure": {"cell": {"a": 5.272, "c": 13.755}, "sites": [["K", "2c", "1/3", "2/3", 0.25], ["Pb", "4f", "1/3", "2/3", 0.5803], ["C", "4e", 0, 0, 0.1057], ["O", "12k", 0.141, 0.282, 0.1052], ["F", "2d", "1/3", "2/3", 0.75]], "relaxed_in": "r²SCAN+rVV10", "starting_structure": "a measured one from the Crystallography Open Database"}, "values": {"static_permittivity": 30.5, "electronic_permittivity": 3.6, "ionic_permittivity": 26.9, "refractive_index": 1.9, "principal_refractive_indices": [1.711, 1.983, 1.983], "birefringence": 0.272, "reflectance_below_the_gap": 0.096, "electronic_polarisability_Å3_per_formula_unit": 18.3, "static_permittivity_tensor": [[41.4, 0, 0], [0, 41.4, 0], [0, 0, 8.63]], "electronic_permittivity_tensor": [[3.93, 0, 0], [0, 3.93, 0], [0, 0, 2.93]], "born_charges_e": [{"site": "K", "mean": 1.3, "tensor": [[1.2, 0, 0], [0, 1.2, 0], [0, 0, 1.51]]}, {"site": "Pb", "mean": 3.51, "tensor": [[3.87, 0, 0], [0, 3.87, 0], [0, 0, 2.78]]}, {"site": "C", "mean": 1.97, "tensor": [[2.87, 0, 0], [0, 2.87, 0], [0, 0, 0.16]]}, {"site": "O", "mean": -1.79, "tensor": [[-2.23, 0, 0], [0, -2.42, 0.11], [0, 0.04, -0.72]]}, {"site": "F", "mean": -1.53, "tensor": [[-0.75, 0, 0], [0, -0.75, 0], [0, 0, -3.09]]}], "infrared_active_frequencies_cm-1": [73, 115, 126, 135, 216, 229, 315, 687, 833, 1078, 1442], "permittivity_that_each_adds": [21.8, 1.1, 2.64, 0.0, 0.32, 0.22, 0.46, 0.07, 0.01, 0.0, 0.25], "other_optical_frequencies_cm-1": [40, 40, 55, 58, 78, 90, 95, 99, 100, 116, 134, 150, 151, 151, 168, 168, 178, 196, 203, 212, 214, 231, 397, 682, 683, 687, 841, 860, 863, 1078, 1078, 1079, 1415, 1419, 1438], "highest_polar_longitudinal_frequency_cm-1": 1511}, "ground_state": {"method": "r²SCAN+rVV10", "program": "dft", "energy_above_hull_meV_per_atom": 0, "magnetic_order": "none"}, "notes_on_the_results": {"notes": ["Of the 26.9 that the ions add to the mean permittivity, 21.8 comes from the vibration at 73 cm⁻¹ (kinetic energy 53% O, 26% Pb and 11% C) and 2.64 from that at 126 cm⁻¹ (58% K, 26% F and 15% O). The polar vibrations' mean frequency, weighted by what each adds and taken over inverse squares, is 78 cm⁻¹.", "The lowest optical vibration's kinetic energy is 67% Pb and 18% O, and the highest one's 74% C and 26% O.", "The structure's symmetry forbids piezoelectricity."]}, "run_times": {"this_property": ["r²SCAN+rVV10 finite-difference Γ-point phonons with their ground state (24 atoms, 50 k-points): 67 s on 16 vCPUs (AMD EPYC).", "r²SCAN DFPT permittivity and Born charges with their ground state (24 atoms, 50 k-points, further k-points of its own for the field's response): 15 s on 16 vCPUs (AMD EPYC).", "Together these used 22 vCPU-minutes."]}}